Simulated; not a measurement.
{"formula": "Mg2AuGe", "space_group": "Pmmn", "property": "relaxed structure and formation energy", "method": {"name": "r²SCAN", "program": "dft", "known_error": "On alloys and other crystals with few anions or none in our tests, it missed measured formation enthalpies by 0.05 eV per atom and volumes by 1.5% on average. Its competing phases and elements may have used any of our builds. Put on one zero, their energies agreed within 0.13 meV per atom in nine of ten, but about one magnetic run in fifty ended in another state."}, "notes": ["A learned potential took the relaxation's first steps, and DFT finished it. No distortion of lower symmetry was looked for, except any that an order of spins or orbitals brings, so the crystal may be unstable against one.", "The values with spin–orbit coupling rest on a further run, with no atom moved. All the others leave it out.", "The hull is built from a list of measured and predicted phases of these elements, in the same method. Most of those were relaxed by a learned potential and then loosely by DFT, which in a few left the potential's cell as it was.", "In our tests the cohesive energies of 22 transition metals missed by 0.4 eV per atom on average, and a compound carries its elements' errors in proportion.", "The states at the Fermi level are averaged over about 0.1 eV.", "The formation energy is relative to hcp Mg, fcc Au and diamond Ge.", "Our list of phases has no other structure of this formula, so none was compared."], "structure": {"origin_choice": 2, "cell": {"a": 4.691, "b": 6.426, "c": 4.776}, "sites": [["Mg", "4e", 0.25, 0.5006, 0.2128], ["Au", "2a", 0.25, 0.25, 0.7035], ["Ge", "2b", 0.25, 0.75, 0.7064]], "relaxed_in": "r²SCAN", "before_relaxation": {"source": "a calculated one from the Alexandria database", "space_group": "Pmmn", "origin_choice": 2, "cell": {"a": 4.8, "b": 6.399, "c": 4.845}, "sites": [["Mg", "4e", 0.25, 0.5001, 0.2218], ["Au", "2a", 0.25, 0.25, 0.718], ["Ge", "2b", 0.25, 0.75, 0.7182]]}}, "values": {"formation_energy_eV_per_atom": -0.32, "energy_above_hull_meV_per_atom": 117, "cohesive_energy_eV_per_atom": 3.0, "band_gap_eV": 0.0, "states_at_fermi_level_per_eV_per_atom": 0.25, "unenhanced_sommerfeld_coefficient_mJ_per_K2_per_mol_of_atoms": 0.58, "density_g_per_cm3": 7.34, "volume_Å3_per_atom": 18.0, "magnetic_order": "none", "formation_energy_with_spin_orbit_eV_per_atom": -0.324, "band_gap_with_spin_orbit_eV": 0.0, "states_at_fermi_level_with_spin_orbit_per_eV_per_atom": 0.25, "dimensions_of_bonding": 3, "is_polar": false, "nearest_neighbours_Å": {"Mg–Au": 2.84, "Mg–Ge": 2.85}, "neighbours": {"Mg": "4 Au (1 at 2.84, 2 at 2.87 and 1 at 2.92 Å), 4 Ge (1 at 2.85, 2 at 2.87 and 1 at 2.90 Å) and 4 Mg (2 at 3.10, 1 at 3.21 and 1 at 3.22 Å)", "Au": "8 Mg (2 at 2.84, 4 at 2.87 and 2 at 2.92 Å) and 4 Ge (2 at 3.06 and 2 at 3.21 Å)", "Ge": "8 Mg (2 at 2.85, 4 at 2.87 and 2 at 2.90 Å) and 4 Au (2 at 3.06 and 2 at 3.21 Å)"}, "lowest_mixture_of_other_formulas": [{"formula": "MgAu", "space_group": "Pm-3m", "share_of_atoms": 0.5, "formation_energy_eV_per_atom": -0.61, "structure_is_from": "the Materials Project"}, {"formula": "Mg2Ge", "space_group": "Fm-3m", "share_of_atoms": 0.375, "formation_energy_eV_per_atom": -0.351, "structure_is_from": "the Materials Project"}, {"formula": "Ge", "share_of_atoms": 0.125}], "energy_above_that_mixture_meV_per_atom": 117}, "notes_on_the_results": {"notes": ["No moments survive from a start with parallel spins."]}, "run_times": {"relaxation_and_ground_state": ["The learned potential PET-MAD, first guess at the structure, which DFT may not use (8 atoms): 9 s on 4 vCPUs (AMD EPYC).", "r²SCAN single point, 4 runs (8 atoms): from 13 s (72 k-points, spin-polarised) to 37 s (216 k-points, spin-polarised, light settings) on 4 vCPUs (Intel Xeon), summing to 92 s.", "r²SCAN relaxation, 2 runs (8 atoms): 14 s (640 k-points, 7 steps) and 16 s (280 k-points, 6 steps) on 16 vCPUs (Intel Xeon).", "r²SCAN single point with band energies (8 atoms, 294 k-points, bands at 264 k-points): 10 s on 16 vCPUs (Intel Xeon).", "r²SCAN single point with density of states (8 atoms, 180 k-points, 1,440-point k-mesh for the density of states): 7 s on 16 vCPUs (Intel Xeon).", "r²SCAN+SOC single point with density of states (8 atoms, 180 k-points, 1,440-point k-mesh for the density of states): 43 s on 16 vCPUs (Intel Xeon).", "Together these used 31 vCPU-minutes."]}}